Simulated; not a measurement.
{"formula": "CaYCuAu", "space_group": "Amm2", "property": "Mössbauer parameters", "of": {"nucleus": "197Au"}, "method": {"name": "r²SCAN", "program": "dft", "known_error": "Those of linear gold(I) were 11 to 38% too small, and those of square-planar gold(III) up to 1.9 mm/s off, most of all where the measured one is near zero."}, "notes": ["Spin–orbit coupling is left out, which can move the gradients at and beside Au. In our tests it moved some heavy elements' by next to nothing, and Bi's in Bi₂Se₃ by over half.", "The line was fitted to shifts from −1.47 to +2.45 mm/s, so one outside that range may be further off."], "values": {"sites": {"Au": {"isomer_shift_mm_per_s": null, "quadrupole_splitting_mm_per_s": 1.76, "Vzz_1e21_V_per_m2": 16.6, "asymmetry": 0.0, "Vzz_axis": "along b"}}}, "structure": {"cell": {"a": 4.456, "b": 3.909, "c": 10.737}, "sites": [["Ca", "2a", 0, 0, 0], ["Y", "2b", 0.5, 0, 0.2811], ["Cu", "2a", 0, 0, 0.7192], ["Au", "2b", 0.5, 0, 0.5699]], "relaxed_in": "r²SCAN", "starting_structure": "a calculated one from the Alexandria database"}, "ground_state": {"method": "r²SCAN", "program": "dft", "energy_above_hull_meV_per_atom": 58, "magnetic_order": "none"}, "notes_on_the_results": {"notes": ["The parameters are for atoms at rest. Velocities are for the γ ray of 77.3 keV. The splitting has the sign of eQVzz, for the ground level's tabulated quadrupole moment Q of +547 mb (Stone, IAEA, INDC(NDS)-0833, 2021).", "At Au the isomer shift comes out as +6.99 mm/s.", "By Löwdin's projections in the DFT code, Au's d orbitals hold 9.64 electrons, and dxy + dx²−y² − (dxz + dyz)/2 − dz² is −0.01, with z along the axis of Vzz. These counts move charge from anions to cations, so they compare only between sites with like neighbours, and to about 0.03 electron. A positive imbalance makes Vzz more positive, but uneven p orbitals, which aren't counted, often outweigh it.", "The isomer shift is against a source in Pt, from the density at the nucleus by a straight line that is fitted to the measured shifts of 12 sites. It misses those by nearly a fifth of their range, so the shift isn't given as a value."]}, "run_times": {"this_property": ["r²SCAN single point with electric field gradients (4 atoms, 11,172 k-points): 42 s on 16 vCPUs (Intel Xeon).", "r²SCAN single point with electric field gradients on a coarser k-mesh as a check (4 atoms, 4,224 k-points): 83 s on 4 vCPUs (Intel Xeon).", "r²SCAN single point (4 atoms, 2,352 k-points): 57 s on 4 vCPUs (AMD EPYC).", "Together these used 21 vCPU-minutes."]}}